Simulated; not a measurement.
{"formula": "La2Pt4Sn3Sb", "space_group": "P-4m2", "property": "Mössbauer parameters", "of": {"nucleus": "119Sn"}, "method": {"name": "r²SCAN", "program": "dft", "known_error": "In our tests its isomer shifts missed 27 measured ones by 0.12 mm/s on average, and its splittings were typically a quarter off, and too large for tin(II)."}, "notes": ["The parameters are for atoms at rest. Velocities are for the γ ray of 23.87 keV. The splitting has the sign of eQVzz, for the excited level's tabulated quadrupole moment Q of −132 mb (Stone, IAEA, INDC(NDS)-0833, 2021). A site's number counts its element's sites in the structure's order.", "The isomer shift is against CaSnO₃ or SnO₂, from the density at the nucleus by a straight line that is fitted to the measured shifts of 27 sites. How well it ranks similar crystals hasn't been tested.", "Spin–orbit coupling is left out, which can move the gradients at and beside Pt, Sn and Sb. In our tests it moved some heavy elements' by next to nothing, and Bi's in Bi₂Se₃ by over half."], "values": {"sites": {"Sn1": {"isomer_shift_mm_per_s": 1.8, "quadrupole_splitting_mm_per_s": 1.01, "Vzz_1e21_V_per_m2": -12.2, "asymmetry": 0, "Vzz_axis": "along c"}, "Sn2": {"isomer_shift_mm_per_s": 1.55, "quadrupole_splitting_mm_per_s": 0.1, "Vzz_1e21_V_per_m2": -1.12, "asymmetry": 0.76, "Vzz_axis": "along c (towards a neighbouring Pt)"}}, "mean_isomer_shift_mm_per_s": 1.63}, "structure": {"cell": {"a": 4.686, "c": 10.424}, "sites": [["La", "2g", 0, 0.5, 0.2405], ["Pt", "1a", 0, 0, 0], ["Pt", "1b", 0.5, 0.5, 0], ["Pt", "2g", 0, 0.5, 0.6236], ["Sn", "1c", 0.5, 0.5, 0.5], ["Sn", "2g", 0, 0.5, 0.8749], ["Sb", "1d", 0, 0, 0.5]], "relaxed_in": "r²SCAN", "starting_structure": "a calculated one from the Alexandria database"}, "ground_state": {"method": "r²SCAN", "program": "dft", "energy_above_hull_meV_per_atom": 57, "magnetic_order": "none"}, "notes_on_the_results": {"notes": ["By Löwdin's projections, Sn1's valence shell holds 1.45 s and 2.78 p electrons, of which the p orbital along the axis of Vzz holds 1.06 electrons, and the two across it 0.86 each on average; Sn2's valence shell holds 1.39 s and 2.91 p electrons, of which the p orbital along the axis of Vzz holds 0.96 electrons, and the two across it 0.97 each on average. These counts move charge from anions to cations, so they compare only between sites with like neighbours, and to about 0.03 electron. In our tests such counts followed large changes of a gradient, but not always those of about 10%. In a few test crystals an s electron was worth about +3.6 mm/s of shift, and a p electron −0.4."]}, "run_times": {"this_property": ["r²SCAN single point with electric field gradients (10 atoms, 1,690 k-points): 33 s on 16 vCPUs (AMD EPYC).", "r²SCAN single point with electric field gradients (10 atoms, 784 k-points): 70 s on 4 vCPUs (Intel Xeon).", "r²SCAN single point (10 atoms, 384 k-points): 58 s on 4 vCPUs (Intel Xeon).", "Together these used 17 vCPU-minutes."]}}